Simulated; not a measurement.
{"formula": "YF3", "space_group": "Cmcm", "property": "Seebeck coefficient against doping and temperature", "of": {"carriers": "electrons"}, "method": {"name": "Boltzmann equation at a constant relaxation time, on HSE06's bands with spin–orbit coupling, as our own script fitted them to its levels and r²SCAN's", "program": "The DFT code and BoltzTraP2 26.3.1", "known_error": "In our only tests with gaps over 1 eV in r²SCAN, on three oxides and TiCoSb, whose gaps reach 2.2 eV, it fell short of all 14 measured coefficients, typically by a third."}, "notes": ["BoltzTraP2 interpolated the bands from 154 k-points that symmetry leaves distinct, and misses further points near the edges by about 1 meV.", "Each mass is that of one parabolic band with as many electrons and the same conductivity or Seebeck coefficient.", "The values without an axis are for grains of all orientations side by side.", "While one sign of carrier conducts, the coefficient depends on how the relaxation time changes with energy, and not on its length. The second set of values has scattering in proportion to the density of states, which in doped crystals missed measurements by more, nearly always falling short, and sometimes had the wrong sign.", "Doping only moves the Fermi level in the static crystal's bands, which is crude at 10²¹ per cm³. Phonon drag and polarons are left out, and whether the crystal can be so doped or so heated isn't calculated.", "The remaining notes are on the crystal's structure and ground state.", "The gap of a halide in r²SCAN is typically 25 to 35% too narrow, by our tests."], "caution": "Some of these results are doubtful; see the notes after them.", "structure": {"cell": {"a": 3.588, "b": 7.747, "c": 6.886}, "sites": [["Y", "4c", 0, 0.2511, 0.25], ["F", "4c", 0, 0.5506, 0.25], ["F", "8f", 0, 0.1565, 0.5663]], "relaxed_in": "r²SCAN", "starting_structure": "a calculated one from the Open Quantum Materials Database"}, "values": {"net_doping_per_cm3": [1e+18, 1e+19, 1e+20, 1e+21], "seebeck_coefficient_microvolt_per_K": {"300 K": [-544, -347, -162, -50], "600 K": [-638, -440, -248, -98], "900 K": [-704, -507, -312, -148]}, "seebeck_coefficient_with_scattering_by_density_of_states_microvolt_per_K": {"300 K": [-491, -296, -120, -23], "600 K": [-580, -382, -191, -37], "900 K": [-633, -435, -240, -65]}, "seebeck_coefficient_by_axis_microvolt_per_K": {"a": {"300 K": [-546, -349, -164, -52], "600 K": [-642, -444, -252, -106], "900 K": [-716, -518, -324, -166]}, "b": {"300 K": [-544, -348, -162, -53], "600 K": [-638, -440, -248, -96], "900 K": [-698, -499, -304, -131]}, "c": {"300 K": [-540, -344, -159, -43], "600 K": [-631, -434, -241, -91], "900 K": [-701, -503, -309, -152]}}, "conductivity_over_relaxation_time_1e18_per_ohm_m_s": {"300 K": [0.019, 0.19, 1.9, 16], "600 K": [0.017, 0.17, 1.7, 14], "900 K": [0.015, 0.15, 1.5, 12]}, "conductivity_over_relaxation_time_by_axis_1e18_per_ohm_m_s": {"a": {"300 K": [0.018, 0.18, 1.8, 16], "600 K": [0.017, 0.17, 1.7, 15], "900 K": [0.015, 0.15, 1.5, 13]}, "b": {"300 K": [0.025, 0.25, 2.5, 21], "600 K": [0.023, 0.23, 2.3, 19], "900 K": [0.02, 0.19, 1.9, 16]}, "c": {"300 K": [0.014, 0.14, 1.3, 11], "600 K": [0.012, 0.12, 1.2, 9.3], "900 K": [0.01, 0.1, 0.99, 8.0]}}, "fermi_level_above_the_conduction_band_bottom_eV": {"300 K": [-0.1, -0.04, 0.04, 0.22], "600 K": [-0.25, -0.13, 0.0, 0.2], "900 K": [-0.44, -0.26, -0.08, 0.15]}, "conductivity_mass_in_electron_masses": {"300 K": [1.5, 1.5, 1.5, 1.8], "600 K": [1.6, 1.6, 1.6, 2.0], "900 K": [1.9, 1.9, 1.9, 2.3]}, "seebeck_mass_in_electron_masses": {"300 K": [1.5, 1.5, 1.5, 1.7], "600 K": [1.5, 1.5, 1.5, 1.8], "900 K": [1.7, 1.7, 1.7, 2.0]}, "highest_power_factor_over_relaxation_time_1e10_W_per_m_K2_s": {"300 K": 5.0, "600 K": 14, "900 K": 26}, "doping_at_that_power_factor_per_cm3": {"300 K": 1e+20, "600 K": 6e+20, "900 K": 1e+21}, "seebeck_coefficient_at_that_power_factor_microvolt_per_K": {"300 K": -141, "600 K": -121, "900 K": -148}, "gap_of_these_bands_eV": 9.86}, "ground_state": {"method": "r²SCAN", "program": "dft", "energy_above_hull_meV_per_atom": 27, "magnetic_order": "none"}, "notes_on_the_results": {"notes": ["The bands are r²SCAN's, corrected by a fit to HSE06's own levels at 56 k-points. Near the edges the fit misses a point that is left out of it by about 4 meV, on average.", "The bands have a gap of 9.86 eV, against a gap of 8.36 eV in r²SCAN with spin–orbit coupling.", "Within 0.3 eV of their bottom, the conduction bands have minima at the zone-boundary point k = (0, 1, 0) (one valley). Here k is in the reciprocal axes of the conventional cell. Valleys with a barrier of under 15 meV between them count as one.", "The highest power factor is sought among the dopings of 10¹⁷ to 10²¹ per cm³ that give the coefficient the carriers' own sign, and leave the Fermi level within 0.5 eV of the gap. At 900 K it is still rising at one of those limits.", "The remaining notes are on the crystal's structure and ground state.", "The crystal lies 27 meV per atom above another structure of this formula, a measured one (COD 4124705) in space group Pnma."]}, "run_times": {"this_property": ["r²SCAN+SOC single point with band energies, 2 runs (8 atoms, 120 k-points): 6 s (bands at 102 k-points) and 11 s (bands at 88 k-points) on 16 vCPUs.", "r²SCAN+SOC single point with band energies, 2 runs (8 atoms, 120 k-points): 12 s (bands at 8 k-points) and 22 s (bands at 20 k-points) on 4 vCPUs (Intel Xeon).", "Gaussian-process model of a hybrid's correction to the bands, 3 runs: 1 to 2 s each on 4 vCPUs (AMD EPYC), summing to 4 s.", "HSE06+SOC single point with band energies, 2 runs (8 atoms, 81 k-points, light settings): 19 s (bands at 16 k-points) and 22 s (bands at 20 k-points) on 16 vCPUs (AMD EPYC).", "BoltzTraP2, band interpolation and Boltzmann transport (8 atoms, 13 bands, 154 irreducible k-points): 8 s on 4 vCPUs (AMD EPYC).", "BoltzTraP2, band interpolation and search for valleys (8 atoms, 13 bands, 154 irreducible k-points): 3 s on 4 vCPUs (AMD EPYC).", "Together these used 19 vCPU-minutes."]}}